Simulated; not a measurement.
{"formula": "Gd2Pd3PtSn2", "space_group": "P3m1", "property": "orbital make-up of the electronic states", "method": {"name": "r²SCAN, with Löwdin's projections of the states", "program": "our DFT code", "known_error": "In our tests on 61 crystals, our DFT code and VASP agreed within 0.05 eV on a centre and 1 point on a share nine times in ten, but another choice of orbitals often changes a share by 10 to 60% of itself, and typically moves a centre by 0.1 eV, or by 0.3 for an early metal's d and 0.7 for a metal's p."}, "notes": ["Our DFT code projects the states on free atoms' orbitals, made orthogonal by Löwdin's method, and our own script averages over energy, so counts and shares are approximate.", "A shell's centre is the mean energy of the middle 80% of its filled states, over all its element's atoms, and its marks are the means around their 10% and 90% points. Its count includes its share of the bonds, so a formally empty shell has one too.", "r²SCAN puts Gd's filled 4f states about 3 eV too high, and its empty ones too low.", "Energies are from the Fermi level, and states are counted down to −12 eV, or −17 for Gd 5d, Sn 5s and Sn 5p. A shell may have gaps between its marks, so its centre is a mean and needn't be a level. Weight in a distant band can pull a mark far out, and the centre too.", "Densities of states are of both spins, and are converged to about 5%, except beside narrow peaks and in dips. Those at the Fermi level are averaged over about 0.1 eV, so beside a steep edge they take in its tail.", "The rest of the states lies in shells that aren't named, such as most elements' outer s, or in no orbital, as between the atoms. Most metals' empty p shells aren't projected on, so their neighbours' counts and shares take in part of that weight.", "The d shell of Gd is wide enough to take in part of the neighbours' states, so its weight in the filled states and at the Fermi level can be too high.", "These states are calculated without spin–orbit coupling, which would split Gd 4f, Pt 5d and Sn 5p.", "The remaining notes are on the crystal's structure and ground state.", "r²SCAN can choose the wrong magnetic order in a metal."], "caution": "The crystal's structure or ground state is in some doubt; see the notes after the results.", "values": {"filled_shells": {"Gd 5d": {"electrons_per_atom": 2.0, "centre_eV": -2.69, "lower_mark_eV": -6.4, "upper_mark_eV": -0.4}, "Gd 4f": {"electrons_per_atom": 7.1, "centre_eV": -5.31, "lower_mark_eV": -5.4, "upper_mark_eV": -5.2}, "Pd 4d": {"electrons_per_atom": 9.3, "centre_eV": -3.26, "lower_mark_eV": -4.6, "upper_mark_eV": -2.0}, "Pt 5d": {"electrons_per_atom": 9.0, "centre_eV": -3.44, "lower_mark_eV": -4.9, "upper_mark_eV": -2.0}, "Sn 5s": {"electrons_per_atom": 1.4, "centre_eV": -7.94, "lower_mark_eV": -9.2, "upper_mark_eV": -2.3}, "Sn 5p": {"electrons_per_atom": 2.8, "centre_eV": -3.1, "lower_mark_eV": -5.5, "upper_mark_eV": -0.4}}, "states_at_the_fermi_level_per_eV_per_atom": 0.47, "mean_states_per_eV_per_atom_in_ranges_from_the_fermi_level": {"−1.5 to 0 eV": 0.5, "−0.3 to 0 eV": 0.52, "0 to 0.3 eV": 0.42, "0 to 1.5 eV": 0.47}, "shares_at_the_fermi_level_percent": {"Sn 5p": 32, "Gd 5d": 30, "Pd 4d": 14, "Pt 5d": 5, "Gd 4f": 2, "Sn 5s": 1, "the rest": 16}, "states_at_the_fermi_level_per_eV_per_atom_of_its_element": {"Gd 5d": 0.56, "Gd 4f": 0.031, "Pd 4d": 0.18, "Pt 5d": 0.19, "Sn 5s": 0.027, "Sn 5p": 0.61}}, "structure": {"cell": {"a": 4.568, "c": 9.066}, "sites": [["Gd", "1a", 0, 0, 0], ["Gd", "1b", "1/3", "2/3", 0.4966], ["Pd", "1a", 0, 0, 0.3354], ["Pd", "1a", 0, 0, 0.6651], ["Pd", "1b", "1/3", "2/3", 0.8296], ["Pt", "1b", "1/3", "2/3", 0.1625], ["Sn", "1c", "2/3", "1/3", 0.2446], ["Sn", "1c", "2/3", "1/3", 0.745]], "relaxed_in": "r²SCAN", "starting_structure": "a calculated one from the Open Quantum Materials Database"}, "ground_state": {"method": "r²SCAN", "program": "our DFT code", "energy_above_hull_meV_per_atom": 5, "magnetic_order": "ferromagnetic", "kind_of_order_is_decided_in_this_method": false}, "notes_on_the_results": {"notes": ["Within 1.5 eV of the Fermi level the density of states, per eV and atom and averaged over about 0.1 eV, is highest (0.68) at +0.70 eV. Within 1.5 eV of the Fermi level it is lowest (0.31) at +1.45 eV.", "The remaining notes are on the crystal's structure and ground state.", "The magnetic order is undecided, since the lowest states are too close to rank with confidence."]}, "run_times": {"this_property": ["Our DFT code, r²SCAN single point with density of states (8 atoms, 324 k-points, 2,312-point k-mesh for the density of states, spin-polarised): 2.9 min on 16 vCPUs (Intel Xeon)."]}}